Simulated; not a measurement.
{"formula": "Ag2PdSnF8", "space_group": "P-1", "property": "Bader charges", "method": {"name": "r²SCAN, with Bader's analysis of the density", "program": "our DFT code", "known_error": "In our tests on over 100 crystals, our DFT code's and VASP's mean charges of an element differed by 0.01 e in the median, and by about 0.3 e at most, in perchlorates, where our DFT code's match a calculation with all the electrons."}, "notes": ["Sites are numbered by element in the order of the structure's list, and are given only where an element's atoms differ by 0.05 e or more.", "A Bader charge is not an oxidation state: in a salt it's usually smaller, and in an alloy it also counts how the atoms share the space.", "Our own script averages the atoms' charges, and gives any maximum of the density on a bond between two like atoms of a non-metal or metalloid to those atoms.", "The values leave out spin–orbit coupling.", "The remaining notes are on the crystal's structure and ground state.", "r²SCAN puts Cu's and Ag's filled d levels too high, so such a compound's gap is typically 1 to 2 eV too narrow, and can close."], "values": {"mean_charges_e": {"Ag": 0.85, "Pd": 1.14, "Sn": 2.82, "F": -0.71}, "charges_of_unlike_sites_e": {"F1": -0.7, "F2": -0.74, "F3": -0.65, "F4": -0.74}, "mean_basin_volumes_Å3": {"Ag": 19.6, "Pd": 19.7, "Sn": 9.4, "F": 14.2}}, "structure": {"cell": {"a": 4.857, "b": 5.251, "c": 7.202, "alpha": 84.71, "beta": 87.82, "gamma": 85.19}, "sites": [["Ag", "2i", 0.4342, 0.5109, 0.7518], ["Pd", "1a", 0, 0, 0], ["Sn", "1b", 0, 0, 0.5], ["F", "2i", 0.1357, 0.1256, 0.7376], ["F", "2i", 0.1197, 0.2972, 0.3445], ["F", "2i", 0.3076, 0.7352, 1.0121], ["F", "2i", 0.3519, 0.7965, 0.461]], "relaxed_in": "r²SCAN", "starting_structure": "a calculated one from the Alexandria database"}, "ground_state": {"method": "r²SCAN", "program": "our DFT code", "energy_above_hull_meV_per_atom": 48, "magnetic_order": "none"}, "run_times": {"this_property": ["Our DFT code, r²SCAN single point with Bader charges (12 atoms, 224 k-points): 11 s on 16 vCPUs (AMD EPYC)."]}}